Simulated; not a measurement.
{"formula": "GeSb2Te4", "space_group": "Pbam", "property": "Seebeck coefficient against doping and temperature", "of": {"carriers": "holes"}, "method": {"name": "Boltzmann equation at a constant relaxation time, on HSE06's bands with spin–orbit coupling, as our own script fitted them to its levels and r²SCAN's", "program": "The DFT code and BoltzTraP2 26.3.1", "known_error": "In our tests on 16 doped crystals with gaps under 1 eV in r²SCAN, it missed 66 measured coefficients by 20 μV/K in the median, and nine in ten by under 70. Our checks add no k-points between the lines that a note describes, so a value can occasionally be off by several times what they show, above all where many bands cross near an edge, as in a supercell."}, "notes": ["The undoped values hang on the gap, and the coefficient above all on the assumption that electrons and holes have the same relaxation time. At 300 K they hold only for a perfect crystal, since a real one's defects can outnumber so few carriers.", "Each mass is that of one parabolic band with as many holes and the same conductivity or Seebeck coefficient. Those are of the holes alone, and count the undoped crystal's own among them.", "While one sign of carrier conducts, the coefficient depends on how the relaxation time changes with energy, and not on its length. The second set of values has scattering in proportion to the density of states, which in doped crystals missed measurements by more, nearly always falling short, and sometimes had the wrong sign.", "The highest power factor is sought among the dopings of 10¹⁷ to 10²¹ per cm³ that give the coefficient the carriers' own sign, and leave the Fermi level within 0.5 eV of the gap.", "Doping only moves the Fermi level in the static crystal's bands, which is crude at 10²¹ per cm³. Phonon drag and polarons are left out, and whether the crystal can be so doped or so heated isn't calculated.", "The remaining notes are on the crystal's structure and ground state.", "Without spin–orbit coupling, a narrow gap in r²SCAN+rVV10 of a compound of Sb, Te, Hg or Tl can be too wide as well as too narrow."], "caution": "Some of these results are doubtful; see the notes after them.", "values": {"net_doping_per_cm3": [1e+18, 1e+19, 1e+20, 1e+21], "seebeck_coefficient_microvolt_per_K": {"300 K": [551, 353, 159, 39], "600 K": [62, 374, 230, 72], "900 K": [-35, 74, 255, 98]}, "seebeck_coefficient_with_scattering_by_density_of_states_microvolt_per_K": {"300 K": [526, 331, 138, 2], "600 K": [-190, 249, 189, 25], "900 K": [-155, -93, 181, 51]}, "seebeck_coefficient_by_axis_microvolt_per_K": {"a": {"300 K": [551, 353, 158, 31], "600 K": [223, 392, 224, 59], "900 K": [106, 195, 254, 82]}, "b": {"300 K": [576, 398, 231, 98], "600 K": [-378, 152, 363, 146], "900 K": [-259, -202, 291, 169]}, "c": {"300 K": [550, 352, 158, 31], "600 K": [144, 382, 224, 63], "900 K": [-9, 102, 250, 90]}}, "conductivity_over_relaxation_time_1e18_per_ohm_m_s": {"300 K": [0.064, 0.64, 6.3, 44], "600 K": [0.26, 0.61, 5.5, 40], "900 K": [1.5, 1.6, 4.9, 36]}, "conductivity_over_relaxation_time_by_axis_1e18_per_ohm_m_s": {"a": {"300 K": [0.087, 0.87, 8.6, 55], "600 K": [0.27, 0.8, 7.3, 49], "900 K": [1.4, 1.6, 6.2, 42]}, "b": {"300 K": [0.0032, 0.031, 0.33, 15], "600 K": [0.16, 0.1, 0.71, 15], "900 K": [1.1, 0.91, 1.2, 15]}, "c": {"300 K": [0.1, 1.0, 9.9, 61], "600 K": [0.35, 0.93, 8.4, 56], "900 K": [2.0, 2.1, 7.2, 50]}}, "undoped_seebeck_coefficient_microvolt_per_K": {"300 K": -85, "600 K": -50, "900 K": -47}, "undoped_seebeck_coefficient_with_scattering_by_density_of_states_microvolt_per_K": {"300 K": -516, "600 K": -247, "900 K": -160}, "undoped_seebeck_coefficient_by_axis_microvolt_per_K": {"a": {"300 K": 196, "600 K": 122, "900 K": 94}, "b": {"300 K": -734, "600 K": -398, "900 K": -264}, "c": {"300 K": 136, "600 K": 32, "900 K": -22}}, "undoped_conductivity_over_relaxation_time_1e18_per_ohm_m_s": {"300 K": 0.0025, "600 K": 0.26, "900 K": 1.5}, "undoped_conductivity_over_relaxation_time_by_axis_1e18_per_ohm_m_s": {"a": {"300 K": 0.0024, "600 K": 0.25, "900 K": 1.4}, "b": {"300 K": 0.0021, "600 K": 0.2, "900 K": 1.2}, "c": {"300 K": 0.003, "600 K": 0.33, "900 K": 2.1}}, "undoped_carriers_of_each_sign_per_cm3": {"300 K": 1.6e+16, "600 K": 1.9e+18, "900 K": 1.3e+19}, "fermi_level_below_the_valence_band_top_eV": {"300 K": [-0.11, -0.05, 0.03, 0.21], "600 K": [-0.22, -0.14, -0.01, 0.19], "900 K": [-0.24, -0.21, -0.08, 0.17]}, "conductivity_mass_in_electron_masses": {"300 K": [0.44, 0.44, 0.45, 0.65], "600 K": [0.5, 0.5, 0.51, 0.7], "900 K": [0.58, 0.59, 0.6, 0.79]}, "seebeck_mass_in_electron_masses": {"300 K": [1.6, 1.6, 1.4, 1.3], "600 K": [1.4, 1.4, 1.3, 1.2], "900 K": [1.3, 1.3, 1.3, 1.2]}, "highest_power_factor_over_relaxation_time_1e10_W_per_m_K2_s": {"300 K": 16, "600 K": 32, "900 K": 45}, "doping_at_that_power_factor_per_cm3": {"300 K": 9e+19, "600 K": 2e+20, "900 K": 4e+20}, "seebeck_coefficient_at_that_power_factor_microvolt_per_K": {"300 K": 165, "600 K": 163, "900 K": 168}, "gap_of_these_bands_eV": 0.38}, "structure": {"cell": {"a": 8.022, "b": 14.026, "c": 4.152}, "sites": [["Ge", "2a", 0, 0, 0], ["Sb", "4h", 0.1686, 0.3593, 0.5], ["Te", "4g", 0.1021, 0.8003, 0], ["Te", "4h", 0.2444, 0.0512, 0.5]], "relaxed_in": "r²SCAN+rVV10", "starting_structure": "a calculated one from the Alexandria database"}, "ground_state": {"method": "r²SCAN+rVV10", "program": "dft", "energy_above_hull_meV_per_atom": 83, "magnetic_order": "none"}, "notes_on_the_results": {"notes": ["The bands are r²SCAN's, corrected by a fit to HSE06's own levels at 35 k-points. Near the edges the fit misses a point that is left out of it by about 7 meV, on average.", "The bands have a gap of 0.38 eV, against a gap of 0.19 eV in r²SCAN with spin–orbit coupling. HSE06 was made self-consistent on a thin k-mesh, which can widen a narrow gap by about 0.05 eV.", "The sums count the calculated bands' states within 1.2 eV of the band edges, with BoltzTraP2's limit on the Fermi function's argument (fd._FD_XMAX) set to 60. For the second set, our script finds the mean squared velocity at each energy in bins of 0.005 meV, on up to eight randomly shifted k-meshes.", "BoltzTraP2 interpolated the bands from 1,244 k-points that symmetry leaves distinct, and misses further points near the edges by about 1 meV. The crystal's lattice planes lie up to 14.0 Å apart, so each k-point near a band edge was put on a line of 16 across the zone, at right angles to those planes. As a check, the sums were repeated with lines of half as many, and with a Fourier series that is smoother from one line to the next, each time with other random shifts. That changes the given tables of Seebeck coefficients and conductivities by 2% or less, with a coefficient's size taken as at least 86 μV/K and at most 500.", "The undoped crystal's own electrons and holes change the coefficient by 10 μV/K or more up to 10¹⁹ per cm³ at 600 K and up to 10²⁰ at 900 K, and the second set's often at heavier doping and lower temperature too. Those values, of which some even have their sign reversed, hang on the gap, and on giving electrons and holes the same relaxation time.", "The values without an axis are for grains of all orientations side by side. It can conduct under 5% as well along b as it does at best, so the coefficient there is of little use, and a few carriers of the other sign can set it.", "The remaining notes are on the crystal's structure and ground state.", "Another structure of this formula, one from Alexandria in space group R-3m, whose strongest bonds, judged by their lengths, form layers, lies 75 meV per atom below the crystal."]}, "run_times": {"this_property": ["r²SCAN single point, 2 runs (14 atoms): 18 s (30 k-points) and 29 s (84 k-points) on 4 vCPUs (AMD EPYC).", "r²SCAN single point with band energies, 2 runs (14 atoms, 60 k-points): 14 s (bands at 30 k-points) and 19 s (bands at 86 k-points) on 16 vCPUs (AMD EPYC).", "r²SCAN+SOC single point with band energies, 12 runs (14 atoms, 48 k-points): from 17 s (bands at 24 k-points) to 1.9 min (bands at 62 k-points) on 16 vCPUs, summing to 10 min.", "Gaussian-process model of a hybrid's correction to the bands, 3 runs: 2 s each on 4 vCPUs (AMD EPYC), summing to 6 s.", "HSE06+SOC single point with band energies, 4 runs (14 atoms, 8 k-points, light settings): from 89 s (bands at 6 k-points) to 4.3 min (bands at 9 k-points) on 32 vCPUs (Intel Xeon), summing to 11 min.", "r²SCAN+SOC single point with band energies, 12 runs (14 atoms, 48 k-points): from 62 s (bands at 72 k-points) to 5.5 min (bands at 71 k-points) on 16 vCPUs (Intel Xeon), summing to 32 min.", "BoltzTraP2, band interpolation and Boltzmann transport, 3 runs (14 atoms, 11 bands): from 18 s (691 irreducible k-points) to 40 s (1,244 irreducible k-points) on 4 vCPUs (AMD EPYC), summing to 89 s.", "Together these used 17 vCPU-hours."]}}